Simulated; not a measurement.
{"formula": "MnSnSe4", "space_group": "C2/m", "property": "magnetic ground state among collinear orders", "method": {"name": "r²SCAN+rVV10", "program": "dft", "known_error": "On metals of V to Ni other than oxides and halides in our tests, it told rightly whether a magnet has a net moment or is an antiferromagnet in 82 of 96, made strong magnets' net moments 14% too large on average, and gave moments to 13 of 22 that have no magnetic order. Its competing phases and elements may have used any of our builds. Put on one zero, their energies agreed within 0.13 meV per atom in nine of ten, but about one magnetic run in fifty ended in another state."}, "notes": ["The moments are spins alone, and a site's is that within a sphere whose radius is about 0.4 of its atom's shortest bond.", "A label such as Se1 counts that element's sites, in the structure's order.", "The values with spin–orbit coupling rest on a further run, with no atom moved and the spins started along c. All the others leave it out.", "The polarisation is averaged over about 0.1 eV.", "Moments that are too large can reverse the polarisation's sign, as they do in iron.", "In our tests, without rVV10, r²SCAN made most magnetic metals' net moments too large, a few by over half. A weak moment can be several times too large, and even a large one may not be real.", "Without a U, r²SCAN+rVV10 can turn an insulating sulfide or selenide with moments into a metal, as r²SCAN did GaV₄S₈ in our tests, though most such metals had no gap in HSE06 either."], "caution": "Some of these results are doubtful; see the notes after them.", "structure": {"cell": {"a": 13.346, "b": 3.723, "c": 6.44, "beta": 116.86}, "sites": [["Mn", "2a", 0, 0, 0], ["Sn", "2d", 0, 0.5, 0.5], ["Se", "4i", 0.1261, 0, 0.4314], ["Se", "4i", 0.3791, 0, 0.0325]], "relaxed_in": "r²SCAN+rVV10", "starting_structure": "a calculated one from the Alexandria database"}, "values": {"magnetic_order": "ferromagnetic", "kind_of_order_is_decided_in_this_method": false, "net_moment_μB_per_formula_unit": 2.97, "magnetisation_T": 0.24, "site_moments_μB": {"Mn": 3.35, "Se1": -0.05, "Se2": -0.17}, "spin_polarisation_at_fermi_level_percent": 25, "with_spin_orbit": {"sizes_of_spin_moments_μB": {"Mn": 3.35, "Se": {"from": 0.05, "to": 0.17}}, "net_spin_moment_μB_per_formula_unit": 2.96}, "without_it_on_the_same_k_points": {"sizes_of_spin_moments_μB": {"Mn": 3.35, "Se": {"from": 0.05, "to": 0.17}}, "net_spin_moment_μB_per_formula_unit": 2.96}, "list_of_orders": [{"order": "parallel spins", "energy_meV_per_magnetic_atom": 0}, {"order": "spins opposed in none of the Mn–Mn pairs at 3.73 Å, all at 6.44 Å and half at 6.92 Å", "energy_meV_per_magnetic_atom": 6.7}, {"order": "spins opposed in none of the Mn–Mn pairs at 3.73 Å, none at 6.44 Å and all at 6.92 Å", "energy_meV_per_magnetic_atom": 7.0}, {"order": "spins opposed in none of the Mn–Mn pairs at 3.73 Å, all at 6.44 Å and all at 6.92 Å", "energy_meV_per_magnetic_atom": 7.2}, {"order": "spins opposed in all of the Mn–Mn pairs at 3.73 Å, all at 6.44 Å and half at 6.92 Å", "energy_meV_per_magnetic_atom": 40}]}, "ground_state": {"method": "r²SCAN+rVV10", "program": "dft", "energy_above_hull_meV_per_atom": 41}, "notes_on_the_results": {"notes": ["By their coarse meshes of k-points, the list's energies can be several meV off.", "The magnetic order is undecided, since the lowest states are too close to rank with confidence. One of them has opposed spins and no net moment, and the values are for another.", "This is the lowest state found from 12 collinear starts. The list's distances and energies, per Mn, are from rougher runs with fewer k-points, on the structure relaxed from parallel spins. With the two compared states relaxed and with the full k-points, the best other state (spins opposed in none of the pairs at 3.73 Å, all at 6.44 Å and all at 6.92 Å) lies 2.3 meV per Mn higher. The list leaves out further states, from +8.5 up."]}}